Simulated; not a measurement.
{"formula": "Sr2AlSbO6", "space_group": "Fm-3m", "property": "quasiparticle band gap", "method": {"name": "G₀W₀ from r²SCAN, without phonons or spin–orbit coupling, but for the values that name the coupling", "program": "dft", "known_error": "In our tests on 25 oxides such as SnO₂, CaO and LaAlO₃, G₀W₀ from r²SCAN missed 12 measured band gaps by 0.4 eV on average, either way, and lay 0.3 above 13 edges of absorption."}, "notes": ["For the gap with spin–orbit coupling, each band edge is moved as the coupling moves it in r²SCAN.", "Excitons absorb light below this gap: by some tens of meV in a covalent semiconductor, by up to several tenths of an eV in an oxide, and by 1 to 4 eV where molecular ions or separate groups, such as NO₂⁻ or VO₄³⁻, hold them.", "The DFT code gives the quasiparticle levels, and our own scripts extrapolate them in plane waves and k-points and interpolate them onto a denser mesh of k-points.", "Coordinates of k are in the reciprocal axes of the conventional cell."], "caution": "Some of these results are doubtful; see the notes after them.", "structure": {"cell": {"a": 7.771}, "sites": [["Sr", "8c", 0.25, 0.25, 0.25], ["Al", "4a", 0, 0, 0], ["Sb", "4b", 0.5, 0.5, 0.5], ["O", "24e", 0.2464, 0, 0]], "relaxed_in": "r²SCAN", "starting_structure": "a calculated one from the Open Quantum Materials Database"}, "values": {"band_gap_eV": 5.06, "gap_type": "direct, or nearly so", "valence_top_at": "Γ", "conduction_bottom_at": "Γ", "least_direct_gap_eV": 5.06, "numerical_error_eV": 0.06, "quasiparticle_weight_at_valence_top": 0.79, "quasiparticle_weight_at_conduction_bottom": 0.84, "gap_between_the_same_states_in_r²SCAN_eV": 3.14, "gap_between_the_same_states_with_bare_exchange_eV": 12.9, "band_gap_with_spin_orbit_eV": 5.06, "least_direct_gap_with_spin_orbit_eV": 5.06}, "ground_state": {"method": "r²SCAN", "program": "dft", "energy_above_hull_meV_per_atom": 0, "band_gap_eV": 3.14, "band_gap_with_spin_orbit_eV": 3.14, "magnetic_order": "none"}, "notes_on_the_results": {"notes": ["Other k-points, in another valley or along a flat band, lie so near an edge in energy that whether the gap is direct is too close to tell. Taken at face value, the valence band is 0.03 eV lower at a point near k = (0.33, 0, 0) than at Γ.", "On 64 k-points, with the screening and the empty bands cut off at 100 eV, G₀W₀'s gap is an unconverged 4.80 eV. Extrapolating the mesh, from 27 and 64 points, changes that by −0.01 eV. Extrapolating the basis, by runs with harder PAW files and cutoffs of up to 400 eV on a coarser mesh, and by a remainder that is fitted to higher cutoffs in small cells, changes it by +0.28 eV. The numerical error is about ±0.06 eV, mostly from the basis.", "Spin–orbit coupling changes r²SCAN's gap by under 0.02 eV."]}, "run_times": {"this_property": ["G₀W₀@r²SCAN quasiparticle energies with their ground state, 5 runs (10 atoms): from 6 s (3×3×3 k-mesh, 303 bands, 100 eV screening cutoff) to 27 s (4 k-points, 1,161 bands, 260 eV screening cutoff) on 4 vCPUs, summing to 65 s.", "G₀W₀@r²SCAN quasiparticle energies with their ground state (10 atoms, 4 k-points, 2,175 bands, 400 eV screening cutoff): 19 s on 16 vCPUs (AMD EPYC).", "r²SCAN single point with band energies (10 atoms, 5×5×5 k-mesh, bands at 6 k-points): 5 s on 4 vCPUs (AMD EPYC).", "r²SCAN+SOC single point with band energies (10 atoms, 5×5×5 k-mesh, with a search for the band edges over many further k-points): 8 s on 16 vCPUs (AMD EPYC).", "Together these used 12 vCPU-minutes."]}}